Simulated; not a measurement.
{"formula": "Tl2Sn2S5", "space_group": "C2/c", "property": "relaxed structure and formation energy", "method": {"name": "r²SCAN+rVV10", "program": "our DFT code", "known_error": "On compounds with a large volume per atom in our tests, it missed measured formation enthalpies by 0.06 eV per atom and volumes by 1.7% on average. Its competing phases and elements may have used one too. Put on one zero, their energies agreed within 0.13 meV per atom in nine of ten, but about one magnetic run in fifty ended in another state."}, "notes": ["A learned potential took the relaxation's first steps, and DFT finished it. No distortion of lower symmetry was looked for, except any that an order of spins or orbitals brings, so the crystal may be unstable against one.", "The values with spin–orbit coupling rest on a further run, with no atom moved. All the others leave it out. In our tests on six compounds, our DFT code and VASP differed by 0.01 eV per atom on average in the coupling's effect on the formation energy.", "The hull is built from a list of measured and predicted phases of these elements, in the same method. Most of those were relaxed by a learned potential and then loosely by DFT, which in a few left the potential's cell as it was.", "Without spin–orbit coupling, which lowers free atoms of Tl, Pb, Bi and Po, the cohesive energy is too high.", "A label such as S1 counts that element's sites, in the structure's order.", "The formation energy is relative to hcp Tl, grey Sn and orthorhombic S₈.", "Our list of phases has no other structure of this formula, so none was compared.", "The gap in r²SCAN+rVV10 is typically 20 to 30% too narrow, by our tests."], "values": {"formation_energy_eV_per_atom": -0.51, "energy_above_hull_meV_per_atom": 10, "cohesive_energy_eV_per_atom": 3.51, "band_gap_eV": 1.63, "gap_is_direct": false, "least_direct_gap_eV": 1.69, "density_g_per_cm3": 5.73, "volume_Å3_per_atom": 25.96, "magnetic_order": "none", "formation_energy_with_spin_orbit_eV_per_atom": -0.472, "band_gap_with_spin_orbit_eV": 1.62, "least_direct_gap_with_spin_orbit_eV": 1.68, "dimensions_of_bonding": 3, "is_polar": false, "nearest_neighbours_Å": {"Sn–S": 2.43, "Tl–S": 3.07}, "neighbours": {"Tl": "8 S at 3.07 to 3.70 Å [1 more S at 3.93 Å]", "Sn": "5 S at 2.43 to 2.62 Å [SnS₅ trigonal bipyramid]", "S1": "2 Sn at 2.48 Å (117° apart) and 4 Tl (2 at 3.54 and 2 at 3.63 Å)", "S2": "2 Sn at 2.46 and 2.55 Å (96° apart) and 2 Tl at 3.07 and 3.27 Å", "S3": "2 Sn at 2.43 and 2.62 Å (91° apart) and 3 Tl (1 at 3.17, 1 at 3.27 and 1 at 3.30 Å)"}, "shortest_distances_of_other_pairs_Å": {"Sn–Sn": 3.61, "Tl–Sn": 3.86}, "lowest_mixture_of_other_formulas": [{"formula": "Tl2SnS3", "space_group": "Pnma", "share_of_atoms": 0.667, "formation_energy_eV_per_atom": -0.519, "structure_is_from": "our own calculations"}, {"formula": "SnS2", "space_group": "P-3m1", "share_of_atoms": 0.333, "formation_energy_eV_per_atom": -0.521, "structure_is_from": "the Materials Project"}], "energy_above_that_mixture_meV_per_atom": 10}, "measured": ["Measured at an unlisted temperature: a = 11.115 Å, b = 7.723 Å, c = 11.492 Å and β = 108.60° (Zeitschrift für Naturforschung B 36, 687, 1981; COD 7221342). The relaxed volume is 0.1% smaller. In the measured cell, the relaxed fractional coordinates put every atom within 0.05 Å of its measured place.", "Measured: band gap 1.17 eV.", "Measured: density 5.73 g/cm³ (X-ray density, X-ray diffraction).", "Measured: density 5.73 g/cm³ (monoclinic, calculated from lattice parameters, X-ray).", "Measured: density 5.73 g/cm³ (monoclinic, calculated from X-ray cell).", "Measured: volume 25.97 Å³/atom (diffraction)."], "structure": {"cell": {"a": 11.127, "b": 7.659, "c": 11.554, "beta": 108.38}, "sites": [["Tl", "8f", 0.2205, 0.3263, 0.317], ["Sn", "8f", 0.0934, 0.1577, 0.941], ["S", "4e", 0, 0.674, 0.25], ["S", "8f", 0.0128, 0.1398, 0.1155], ["S", "8f", 0.1962, 0.4515, 0.0396]], "relaxed_in": "r²SCAN+rVV10", "before_relaxation": {"source": "a measured one from the Crystallography Open Database", "space_group": "C2/c", "cell": {"a": 11.115, "b": 7.723, "c": 11.492, "beta": 108.6}, "sites": [["Tl", "8f", 0.2205, 0.3265, 0.3176], ["Sn", "8f", 0.0939, 0.1546, 0.9407], ["S", "4e", 0, 0.6801, 0.25], ["S", "8f", 0.0124, 0.1391, 0.1147], ["S", "8f", 0.1957, 0.4483, 0.0384]]}}, "notes_on_the_results": {"notes": ["Through its 8 S, Tl shares faces with 3 Tl, edges with 1 Tl and 6 Sn, and corners with 7 Tl and 4 Sn. Through its 5 S, Sn shares edges with 6 Tl and 2 Sn, and corners with 4 Tl and 1 Sn (Sn–S–Sn 117°).", "The Tl₂SnS₃ in the mixture lies 18 meV per atom below a measured form, which is in space group C2/m (COD 1540278).", "The relaxed crystal is itself among the listed phases, one from the Materials Project, and the Materials Project or the COD lists a sample in its space group.", "No moments survive from a start with parallel spins.", "The band gap is indirect, from a point near k = (0, 0.43, 0) to a point near k = (0, 0.18, 0). At their nearest, the two edges' k-points lie 0.20 Å⁻¹ apart. The least direct gap lies at a point near k = (0, 0.28, 0). Here k is in the reciprocal axes of the conventional cell."]}, "run_times": {"relaxation_and_ground_state": ["Our DFT code, r²SCAN+rVV10 single point, 2 runs (18 atoms): 10 s (16 k-points) and 30 s (24 k-points, spin-polarised) on 4 vCPUs (Intel Xeon 6975P-C).", "Our DFT code, r²SCAN+rVV10 relaxation, 2 runs (18 atoms): 22 s (24 k-points, 8 steps) and 51 s (96 k-points, 2 steps) on 4 vCPUs.", "Our DFT code, r²SCAN+rVV10 single point with band energies, 4 runs (18 atoms, 24 k-points): from 11 s (bands at 20 k-points) to 30 s (bands at 51 k-points) on 4 vCPUs, summing to 70 s.", "Our DFT code, r²SCAN+rVV10+SOC single point with band energies (18 atoms, 16 k-points, bands at 13 k-points): 3 s on one H100 GPU.", "Together these used 12 vCPU-minutes and 3 s of an H100."]}}